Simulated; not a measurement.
{"formula": "Nb3AuZn", "space_group": "P2_13", "property": "electric field gradients and quadrupole couplings", "method": {"name": "r²SCAN", "program": "dft", "known_error": "These runs use's own PAW data, which differ from the ground state's."}, "notes": ["The gradients are for atoms at rest. Vzz is the tensor's principal value of largest size. A coupling is the size of eQVzz/h, for the isotope's tabulated quadrupole moment Q (Stone, IAEA, INDC(NDS)-0833, 2021).", "Spin–orbit coupling is left out, which can move the gradients at and beside Au. In our tests it moved some heavy elements' by next to nothing, and Bi's in Bi₂Se₃ by over half."], "caution": "Some of these results are doubtful; see the notes after them.", "values": {"sites": {"Nb": {"Vzz_1e21_V_per_m2": -5.47, "asymmetry": 0.83, "isotope": "93Nb", "quadrupole_coupling_size_MHz": 42.3, "highest_NQR_line_MHz": 6.64}, "Au": {"Vzz_1e21_V_per_m2": -12.5, "asymmetry": 0.0, "Vzz_axis": "along ⟨111⟩", "isotope": "197Au", "quadrupole_coupling_size_MHz": 166, "highest_NQR_line_MHz": 82.9}, "Zn": {"Vzz_1e21_V_per_m2": -1.85, "asymmetry": 0.0, "isotope": "67Zn", "quadrupole_coupling_size_MHz": 5.45, "highest_NQR_line_MHz": 1.64}}}, "structure": {"cell": {"a": 6.966}, "sites": [["Nb", "12b", 0.0429, 0.1298, 0.7983], ["Au", "4a", 0.5644, 0.5644, 0.5644], ["Zn", "4a", 0.1864, 0.1864, 0.1864]], "relaxed_in": "r²SCAN", "starting_structure": "a calculated one from the Materials Project"}, "ground_state": {"method": "r²SCAN", "program": "dft", "energy_above_hull_meV_per_atom": 50, "magnetic_order": "none"}, "notes_on_the_results": {"notes": ["Among the atoms of Au, Vzz lies along 4 different directions.", "By Löwdin's projections in the DFT code, Au's d orbitals hold 9.50 electrons, and dxy + dx²−y² − (dxz + dyz)/2 − dz² is +0.02, with z along the axis of Vzz. These counts move charge from anions to cations, so they compare only between sites with like neighbours, and to about 0.03 electron. A positive imbalance makes Vzz more positive, but uneven p orbitals, which aren't counted, often outweigh it.", "The gradient at Au is less sure than the known error says. Those of linear gold(I) were 11 to 38% too small, and those of square-planar gold(III) up to 1.9 mm/s off, most of all where the measured one is near zero.", "At Nb and Zn, a coarser mesh of k-points may change the gradient by up to a quarter, or by 0.04 × 10²¹ V/m² where it is small.", "Where the asymmetry is near 1, Vzz's sign and axis say little."]}, "run_times": {"this_property": ["r²SCAN single point with electric field gradients (20 atoms, 9×9×9 k-mesh): 4.9 min on 4 vCPUs (Intel Xeon).", "r²SCAN single point with electric field gradients on a coarser k-mesh as a check (20 atoms, 250 k-points): 46 s on 4 vCPUs (Intel Xeon).", "r²SCAN single point (20 atoms, 250 k-points): 51 s on 4 vCPUs (Intel Xeon).", "Together these used 26 vCPU-minutes."]}}